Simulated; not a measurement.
{"formula": "C12H13CuN3O8", "space_group": "P-1", "property": "orbital make-up of the electronic states", "method": {"name": "r²SCAN+rVV10, with Löwdin's projections of the states", "program": "our DFT code", "known_error": "In our tests on 61 crystals, our DFT code and VASP agreed within 0.05 eV on a centre and 1 point on a share nine times in ten, but another choice of orbitals often changes a share by 10 to 60% of itself, and typically moves a centre by 0.1 eV, or by 0.3 for an early metal's d and 0.7 for a metal's p."}, "notes": ["Our DFT code projects the states on free atoms' orbitals, made orthogonal by Löwdin's method, and our own script averages over energy, so counts and shares are approximate.", "A shell's centre is the mean energy of the middle 80% of its filled states, over all its element's atoms, and its marks are the means around their 10% and 90% points. Its count includes its share of the bonds, so a formally empty shell has one too.", "What a shell has below the lowest energy that is counted, as in the 2s bands of N, O and F, is left out, so its count can be short.", "Energies are from the valence-band top, and states are counted down to −12 eV. A shell may have gaps between its marks, so its centre is a mean and needn't be a level. Weight in a distant band can pull a mark far out, and the centre too.", "The shares of the highest filled and the lowest empty state are means over any states that are degenerate with them. Those within 0.3 eV can differ, since a flatter band nearby can outweigh that state.", "The rest of the states lies in shells that aren't named, such as most elements' outer s, or in no orbital, as between the atoms. Most metals' empty p shells aren't projected on, so their neighbours' counts and shares take in part of that weight.", "The remaining notes are on the crystal's structure and ground state.", "r²SCAN binds monovalent Cu in oxides too weakly against divalent Cu and the metal, by about 0.1 eV for each Cu atom in our test against measurement. So it makes Cu₂O unstable against CuO and Cu, though the real one is stable.", "Without a U, the gap in r²SCAN+rVV10 of a compound with moments on an open d shell can be several times too narrow.", "r²SCAN+rVV10 can choose the wrong magnetic order, or give one to a crystal that really has none."], "caution": "The crystal's structure or ground state is in some doubt; see the notes after the results.", "structure": {"cell": {"a": 6.885, "b": 8.917, "c": 12.181, "alpha": 98.3, "beta": 105.7, "gamma": 103.42}, "sites": [["N", "2i", 0.0625, 0.2123, 0.0301], ["N", "2i", 0.2032, 0.1463, 0.599], ["N", "2i", 0.324, 0.0592, 0.6454], ["H", "2i", 0.0533, 0.5901, 0.1046], ["H", "2i", 0.0695, 0.0533, 0.2581], ["H", "2i", 0.1084, 0.523, 0.4198], ["H", "2i", 0.1371, 0.5293, 0.7698], ["H", "2i", 0.2067, 0.4453, 0.327], ["H", "2i", 0.2756, 0.8386, 0.8401], ["H", "2i", 0.3096, 0.7513, 0.7094], ["H", "2i", 0.3797, 0.6937, 0.1127], ["H", "2i", 0.4257, 0.1807, 0.0105], ["H", "2i", 0.4705, 0.0739, 0.6364], ["H", "2i", 0.4549, 0.7561, 0.4939], ["H", "2i", 0.5094, 0.9165, 0.8055], ["H", "2i", 0.5012, 0.3541, 0.4128], ["Cu", "2i", 0.2013, 0.2991, 0.4992], ["C", "2i", 0.0304, 0.1097, 0.6318], ["C", "2i", 0.0418, 0.9976, 0.7005], ["C", "2i", 0.0929, 0.3866, 0.893], ["C", "2i", 0.1242, 0.8054, 0.411], ["C", "2i", 0.1772, 0.2886, 0.959], ["C", "2i", 0.2001, 0.4535, 0.8228], ["C", "2i", 0.2345, 0.9687, 0.7087], ["C", "2i", 0.3393, 0.8635, 0.7698], ["C", "2i", 0.366, 0.2584, 0.9584], ["C", "2i", 0.3896, 0.4242, 0.82], ["C", "2i", 0.4729, 0.3282, 0.8891], ["C", "2i", 0.5021, 0.4917, 0.7406], ["O", "2i", 0.0667, 0.7035, 0.4694], ["O", "2i", 0.1135, 0.7726, 0.9787], ["O", "2i", 0.1279, 0.4232, 0.3854], ["O", "2i", 0.1464, 0.1359, 0.0944], ["O", "2i", 0.2966, 0.8303, 0.3926], ["O", "2i", 0.3023, 0.4837, 0.2304], ["O", "2i", 0.3897, 0.5171, 0.6472], ["O", "2i", 0.4337, 0.2666, 0.4461]], "relaxed_in": "r²SCAN+rVV10", "starting_structure": "a measured one from the Crystallography Open Database"}, "values": {"filled_shells": {"N 2p": {"electrons_per_atom": 2.9, "centre_eV": -6.13, "lower_mark_eV": -9.9, "upper_mark_eV": -1.2}, "H 1s": {"electrons_per_atom": 0.6, "centre_eV": -5.95, "lower_mark_eV": -9.5, "upper_mark_eV": -3.1}, "Cu 3d": {"electrons_per_atom": 9.2, "centre_eV": -1.92, "lower_mark_eV": -4.5, "upper_mark_eV": -0.4}, "C 2p": {"electrons_per_atom": 2.6, "centre_eV": -4.73, "lower_mark_eV": -9.2, "upper_mark_eV": -1.0}, "O 2p": {"electrons_per_atom": 4.7, "centre_eV": -3.73, "lower_mark_eV": -8.0, "upper_mark_eV": -0.9}}, "shares_within_0.3_eV_of_the_valence_band_top_percent": {"Cu 3d": 38, "O 2p": 32, "C 2p": 16, "N 2p": 9, "H 1s": 1, "the rest": 4}, "shares_within_0.3_eV_of_the_conduction_band_bottom_percent": {"Cu 3d": 64, "O 2p": 21, "N 2p": 5, "C 2p": 1, "the rest": 7}, "shares_of_the_highest_filled_state_percent": {"Cu 3d": 49, "O 2p": 27, "C 2p": 13, "N 2p": 6, "H 1s": 1, "the rest": 3}, "shares_of_the_lowest_empty_state_percent": {"Cu 3d": 64, "O 2p": 21, "N 2p": 5, "C 2p": 2, "the rest": 8}}, "ground_state": {"method": "r²SCAN+rVV10", "program": "our DFT code", "energy_above_hull_meV_per_atom": 275, "magnetic_order": "antiferromagnetic", "kind_of_order_is_decided_in_this_method": false}, "notes_on_the_results": {"notes": ["The remaining notes are on the crystal's structure and ground state.", "Its volume ends 7% smaller than in the measured structure from which it began. The calculation leaves out thermal and zero-point expansion.", "The magnetic order is undecided, since the lowest states are too close to rank with confidence.", "The gap depends on the order: in r²SCAN+rVV10 and on the same k-points, another state, with a net moment of 1.0 μB per formula unit, has a gap that is 0.08 eV narrower."]}, "run_times": {"this_property": ["Our DFT code, r²SCAN+rVV10 single point with density of states (74 atoms, 36 k-points, 315-point k-mesh for the density of states, spin-polarised): 22 min on 16 vCPUs (Intel Xeon)."]}}